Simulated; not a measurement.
{"formula": "Sc4Mg3In", "space_group": "I4/mmm", "property": "electric field gradients and quadrupole couplings", "method": {"name": "r²SCAN", "program": "dft", "known_error": "In our tests on 74 crystals, none a known magnet or with a U, 83 quadrupole couplings lay typically 10% from the measured ones, but small ones can be far off, and in four salts with nearly degenerate d orbitals Fe's Mössbauer splittings were mostly 1.6 to 3 times too large."}, "notes": ["The gradients are for atoms at rest. Vzz is the tensor's principal value of largest size. A coupling is the size of eQVzz/h, for the isotope's tabulated quadrupole moment Q (Stone, IAEA, INDC(NDS)-0833, 2021). A site's number counts its element's sites in the structure's order.", "Spin–orbit coupling is left out, which can move the gradients at and beside In. In our tests it moved some heavy elements' by next to nothing, and Bi's in Bi₂Se₃ by over half.", "The gradients are those of the magnetic state, whose order, uneven filling of the orbitals or slight distortion can give a site a gradient or an asymmetry that the structure's symmetry forbids. Where it makes a site's atoms differ, the largest is given. An NQR line leaves out the hyperfine field of that order, which would split it."], "caution": "Some of these results are doubtful; see the notes after them.", "structure": {"cell": {"a": 4.999, "c": 14.58}, "sites": [["Sc", "8g", 0, 0.5, 0.1267], ["Mg", "2a", 0, 0, 0], ["Mg", "4e", 0, 0, 0.2478], ["In", "2b", 0, 0, 0.5]], "relaxed_in": "r²SCAN", "starting_structure": "a guess, made by putting other elements into another crystal's structure, and relaxing or resizing it with learned potentials"}, "values": {"sites": {"Sc": {"Vzz_1e21_V_per_m2": 0.34, "asymmetry": 0.94, "isotope": "45Sc", "quadrupole_coupling_size_MHz": 1.83, "highest_NQR_line_MHz": 0.356}, "Mg1": {"Vzz_1e21_V_per_m2": -1.26, "asymmetry": 0.0, "isotope": "25Mg", "quadrupole_coupling_size_MHz": 6.07, "highest_NQR_line_MHz": 1.82}, "Mg2": {"Vzz_1e21_V_per_m2": 0.63, "asymmetry": 0.0, "isotope": "25Mg", "quadrupole_coupling_size_MHz": 3.01, "highest_NQR_line_MHz": 0.902}, "In": {"Vzz_1e21_V_per_m2": -1.46, "asymmetry": 0.0, "Vzz_axis": "along c", "isotope": "115In", "quadrupole_coupling_size_MHz": 27.2, "highest_NQR_line_MHz": 4.53}}}, "ground_state": {"method": "r²SCAN", "program": "dft", "energy_above_hull_meV_per_atom": 4, "magnetic_order": "antiferromagnetic"}, "notes_on_the_results": {"notes": ["By Löwdin's projections, In's p orbital along the axis of Vzz holds 1.11 electrons, and the two across it 1.12 each on average. These counts move charge from anions to cations, so they compare only between sites with like neighbours, and to about 0.03 electron. In our tests an imbalance of under 0.2 electron followed the gradient poorly.", "At Sc, Mg1 and Mg2, a coarser mesh of k-points may change the gradient by up to a quarter, or by 0.04 × 10²¹ V/m² where it is small.", "Where the asymmetry is near 1, Vzz's sign and axis say little.", "The remaining notes are on the crystal's structure and ground state.", "DFT often gives a metal weak moments that the real one lacks, so this one's may not be real."]}, "run_times": {"this_property": ["r²SCAN single point with electric field gradients, 2 runs (8 atoms, spin-polarised): 39 s (972 k-points) and 78 s (2,304 k-points) on 16 vCPUs (AMD EPYC).", "r²SCAN single point (8 atoms, 512 k-points, spin-polarised): 1.9 min on 4 vCPUs (AMD EPYC).", "Together these used 39 vCPU-minutes."]}}